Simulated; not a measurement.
{"formula": "W3MoSe2S6", "space_group": "P3m1", "property": "effective masses", "method": {"name": "r²SCAN+rVV10 without spin–orbit coupling or phonons, as the bare bands' conductivity masses, averaged over each edge's carriers at 300 K", "program": "The DFT code and BoltzTraP2 26.3.1", "known_error": "In our tests against HSE06 with spin–orbit coupling, r²SCAN's mean masses were 8% off for the electrons of 12 semiconductors and 13% off for the holes of nine, which were mostly too light."}, "notes": ["A carrier's mass is the harmonic mean over directions.", "The distance to the next band is the least at one k-point, among the states within 0.1 eV of the edge.", "Spin–orbit coupling on its heavy atoms can change the masses markedly.", "Values are capped at 50 mₑ. A heavier mass is only rough, and the interpolation's noise can make it far too light.", "The remaining notes are on the crystal's structure and ground state.", "With spin–orbit coupling a gap in r²SCAN+rVV10 is usually too narrow, so it needn't be nearer the real one than the gap without."], "caution": "Some of these results are doubtful; see the notes after them.", "structure": {"cell": {"a": 3.202, "c": 25.288}, "sites": [["W", "1a", 0, 0, 0], ["W", "1a", 0, 0, 0.4993], ["W", "1b", "1/3", "2/3", 0.7454], ["Mo", "1b", "1/3", "2/3", 0.2539], ["Se", "1b", "1/3", "2/3", 0.0673], ["Se", "1b", "1/3", "2/3", 0.9327], ["S", "1a", 0, 0, 0.1927], ["S", "1a", 0, 0, 0.315], ["S", "1a", 0, 0, 0.684], ["S", "1a", 0, 0, 0.8068], ["S", "1b", "1/3", "2/3", 0.438], ["S", "1b", "1/3", "2/3", 0.5607]], "relaxed_in": "r²SCAN+rVV10", "starting_structure": "a calculated one from the Alexandria database"}, "values": {"electron_mass_mₑ": 0.67, "electron_masses_by_direction_mₑ": {"in the ab plane": 0.45, "along c": "over 50"}, "electron_density_of_states_mass_mₑ": 1.3, "effective_density_of_conduction_states_at_300_K_per_cm3": 3.7e+19, "conduction_bottom_at": "K", "distance_to_the_next_conduction_band_eV": 0.34, "hole_mass_mₑ": 0.85, "hole_masses_by_direction_mₑ": {"in the ab plane": 0.63, "along c": 2.7}, "hole_density_of_states_mass_mₑ": 0.92, "effective_density_of_valence_states_at_300_K_per_cm3": 2.2e+19, "valence_top_at": "Γ", "distance_to_the_next_valence_band_eV": 0.08}, "ground_state": {"method": "r²SCAN+rVV10", "program": "dft", "energy_above_hull_meV_per_atom": 26, "magnetic_order": "none"}, "notes_on_the_results": {"notes": ["Electrons, whose edge lies at K: 0.45 mₑ in the ab plane and over 37000 along c, with a harmonic mean of 0.67. Their density-of-states mass, with all bands and valleys, is 1.29 mₑ. At the edge's own wavevector, the next band lies 0.34 eV higher. Among the states within 0.1 eV of the edge, that vertical distance is no smaller.", "HSE06 puts the valence top at K, so the holes' masses may differ from these.", "With spin–orbit coupling the conduction bottom is at H, so the electrons' masses may differ from these.", "With spin–orbit coupling the valence top is at H, so the holes' masses may differ from these.", "The remaining notes are on the crystal's structure and ground state.", "At its size, the gap in r²SCAN+rVV10 is typically 20 to 40% too narrow, by our tests, and can be under half the real one."]}, "run_times": {"this_property": ["r²SCAN+rVV10 single point with band energies, 5 runs (12 atoms, 144 k-points): from 9 s (bands at 42 k-points) to 27 s (bands at 320 k-points) on 16 vCPUs (AMD EPYC), summing to 91 s.", "r²SCAN+rVV10 single point with band energies, 2 runs (12 atoms, 144 k-points): 15 s (bands at 6 k-points) and 20 s (bands at 1 k-point) on 4 vCPUs (AMD EPYC).", "BoltzTraP2, band interpolation and Boltzmann transport (12 atoms, 6 bands, 244 irreducible k-points): 41 s on 4 vCPUs (AMD EPYC).", "Together these used 29 vCPU-minutes."]}}